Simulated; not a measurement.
{"formula": "MnMo2F12", "space_group": "P-1", "property": "surface energy and band edges", "of": {"face": "(0 1 1)", "termination": "F, with F at 0.82 Å and F at 1.57 Å beneath it as cut"}, "method": {"name": "r²SCAN+U+rVV10 (U = 1.7 eV on Mn and 2.7 eV on Mo) on a slab, with HSE06 for the band edges that are marked so", "program": "dft", "known_error": "Magnets with a gap are untested, and on ten faces of other crystals ionisation energies were on average 0.8 eV too low in r²SCAN and 0.4 eV off in HSE06, and up to 1.7 and 1.1 too low. No slab in those tests had a U."}, "notes": ["The slab was started in the crystal's magnetic order, and no other was tried at the face.", "The band edges are the crystal's own, and leave out the face's states in the gap.", "Layers, chains or molecules can stay where the learned potential left them, with forces under the limit, so the outer atoms' moves are unsure.", "The moments are sizes, for each element's outermost atoms, however deep those lie. Each is within a sphere whose radius is about 0.4 of its atom's shortest bond, so a change in that bond at the face changes the value by that alone.", "The cut isn't flat, but goes round some atoms.", "The cut breaks 4.7 Mn–F (2.08 Å) bonds per nm², for the two new faces together.", "The slab is bare and stoichiometric. A learned potential (PET-OMat) chose its cut and starting positions, from which r²SCAN+U+rVV10 relaxed it, with its middle held. A reconstruction may have been missed.", "The remaining notes are on the crystal's structure and ground state.", "r²SCAN+U+rVV10 can choose the wrong magnetic order, or give one to a crystal that really has none."], "caution": "Some of these results are doubtful; see the notes after them.", "values": {"surface_energy_J_per_m2": 0.31, "ionisation_energy_eV": 8.16, "electron_affinity_eV": 6.42, "ionisation_energy_hse06_eV": 8.55, "electron_affinity_hse06_eV": 6.21, "gap_at_face_eV": 1.16, "filled_surface_states_above_valence_top_eV": 0.57, "tensile_surface_stress_averaged_over_directions_N_per_m": 0.2, "outer_atoms_move_out_from_slab_middle_A": {"F": -0.07}, "moment_within_spheres_of_topmost_atoms_μB": {"Mo": 0.51, "Mn": 4.14}, "their_moment_within_spheres_in_the_crystal_μB": {"Mo": 0.5, "Mn": 4.22}}, "structure": {"cell": {"a": 5.006, "b": 5.494, "c": 8.649, "alpha": 73.32, "beta": 88.65, "gamma": 62.78}, "sites": [["Mn", "1a", 0, 0, 0], ["Mo", "2i", 0.2644, 0.5194, 0.7266], ["F", "2i", -0.004, 0.2519, 0.1397], ["F", "2i", 0.0818, 0.2653, 0.7956], ["F", "2i", 0.0311, 0.2779, 0.4456], ["F", "2i", 0.4559, 0.7269, 0.3755], ["F", "2i", 0.4767, 0.7188, 0.7161], ["F", "2i", 0.4706, 0.736, 0.0685]], "relaxed_in": "r²SCAN+U+rVV10 (U = 1.7 eV on Mn and 2.7 eV on Mo)", "starting_structure": "a calculated one from the Open Quantum Materials Database", "slab": {"atoms": 150, "thickness_A": 23.6, "surface_cell": {"a": 5.01, "b": 17.02, "gamma": 91.3}}}, "ground_state": {"method": "r²SCAN+U+rVV10", "program": "dft", "energy_above_hull_meV_per_atom": 4, "magnetic_order": "antiferromagnetic", "kind_of_order_is_decided_in_this_method": false}, "notes_on_the_results": {"notes": ["In HSE06 the crystal and the slab may have their open shells in different states, so its band edges are less sure.", "In the slab's middle, the orbitals that have a U started from the crystal's own filling. Near its faces they went on from a thinner slab's, which had started from that too. The free atoms were slightly shaken. Some or all of the outer Mo ions ended in another filling than the crystal's. The outer ions' other fillings weren't searched, and one may lie lower.", "The remaining notes are on the crystal's structure and ground state.", "The magnetic order is undecided, since the lowest states are too close to rank with confidence.", "The gap in r²SCAN+U+rVV10 may be too narrow, but a U on Mo or W can also open a gap in a crystal that is really a metal."]}, "run_times": {"this_property": ["The learned potential PET-OMat, first guess at the structure, which DFT may not use (30 atoms): 10 s on 4 vCPUs (AMD EPYC).", "The learned potential PET-OMat, screening and relaxations of candidate slabs, 5 runs: from 10 s (at most 96 atoms) to 11 min (at most 96 atoms, 11 faces) on 16 vCPUs, summing to 27 min.", "r²SCAN+U+rVV10 relaxation in a fixed cell, 8 runs (spin-polarised): from 74 s (30 atoms, 36 k-points, 7 steps) to 22 min (120 atoms, 4 k-points, cell with vacuum, 9 steps) on 16 vCPUs, summing to 52 min.", "r²SCAN+U+rVV10 single point, 10 runs (spin-polarised): from 20 s (30 atoms, 36 k-points) to 3.6 min (90 atoms, 12 k-points, cell with vacuum) on 16 vCPUs, summing to 16 min.", "r²SCAN+U+rVV10 single point with band energies, 3 runs (spin-polarised): from 16 s (30 atoms, 24 k-points, bands at 1 k-point) to 22 min (150 atoms, 8 k-points, bands at 22 k-points, cell with vacuum) on 16 vCPUs (Intel Xeon), summing to 30 min.", "HSE06 single point with band energies (30 atoms, 24 k-points, bands at 4 k-points, spin-polarised): 81 s on 16 vCPUs (AMD EPYC).", "HSE06 single point (60 atoms, 6 k-points, spin-polarised, cell with vacuum): 89 min on 16 vCPUs (Intel Xeon).", "HSE06 single point (90 atoms, 3 k-points, spin-polarised, cell with vacuum): 62 min on 32 vCPUs (AMD EPYC).", "Together these used 91 vCPU-hours.", "These runs were for 3 cuts of its faces together."]}}